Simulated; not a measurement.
{"material": "amorphous Fe₆₅Ni₁₉B₁₆", "nominal_atomic_percent": {"B": 16.0, "Fe": 65.0, "Ni": 19.0}, "how_its_cells_were_made": "The learned potential PET-OMat-S 1.0 cooled 4 melts of about 100 atoms (starting temperature 2600 to 3100 K) at 72 to 84 K/ps, with its pressure corrected to DFT's, to 45% of their starting temperature, and then to 300 K in a few ps. VASP, in r²SCAN at one k-point, with collinear spin from a ferromagnetic start, then relaxed each glass's atoms and volume at 0 K. So fast a quench leaves more disorder than a real glass has, and the composition may really crystallise or unmix.", "cell": "Number 3 of 4. One cell's values scatter about the glass's.", "atoms_in_the_cell": {"B": 16, "Fe": 65, "Ni": 19}, "structure": {"method": "A learned potential's quench, relaxed in r²SCAN by VASP.", "cubic_cell_side_angstrom": 10.222, "positions_angstrom": {"B": [[1.23, 8.1, 9.28], [5.09, 4.52, 9.91], [2.64, 3.46, 1.65], [5.82, 7.86, 9.55], [5.42, 8.59, 2.25], [7.09, 6.2, 5.39], [8.47, 9.77, 1.38], [8.56, 6.45, 0.26], [1.79, 5.1, 4.52], [7.4, 1.43, 9.73], [0.53, 6.2, 4.03], [5.79, 8.93, 5.41], [1.55, 4.75, 8.09], [2.93, 6.73, 2.29], [0.25, 9.84, 3.69], [7.31, 3.49, 2.02]], "Fe": [[8.75, 2.15, 5.59], [2.22, 9.05, 0.8], [0.47, 2.75, 2.02], [6.75, 10.11, 2.33], [9.78, 8.27, 0.38], [4.28, 7.66, 0.7], [6.94, 3.43, 10.21], [4.81, 6.3, 8.75], [5.3, 4.0, 1.91], [7.76, 8.19, 5.99], [1.7, 9.57, 5.11], [2.59, 4.07, 6.16], [1.03, 10.18, 9.25], [10.17, 7.88, 5.1], [6.31, 2.3, 6.08], [2.12, 1.52, 0.68], [5.79, 1.59, 0.94], [7.24, 8.03, 1.1], [8.21, 4.99, 8.84], [3.77, 8.8, 5.93], [4.91, 0.1, 3.91], [2.45, 6.43, 8.89], [7.15, 0.15, 4.94], [0.05, 4.11, 5.01], [6.8, 7.81, 3.74], [0.04, 6.3, 8.93], [3.58, 6.5, 6.79], [4.6, 3.07, 4.5], [9.3, 4.42, 0.83], [4.01, 2.36, 7.2], [8.74, 6.03, 4.28], [0.99, 5.95, 6.4], [1.86, 2.44, 8.52], [3.55, 5.28, 0.84], [5.26, 6.47, 2.45], [1.19, 2.11, 6.22], [3.17, 1.28, 5.09], [1.13, 8.11, 2.84], [3.64, 8.67, 8.78], [7.54, 5.59, 2.12], [1.47, 5.1, 2.44], [8.08, 2.51, 8.0], [2.4, 7.09, 4.75], [2.52, 0.26, 7.3], [7.51, 0.08, 7.49], [8.93, 6.24, 6.8], [6.41, 4.75, 4.04], [2.22, 3.18, 3.78], [5.7, 8.36, 7.49], [8.33, 1.78, 1.35], [0.22, 0.21, 1.55], [6.59, 2.09, 3.45], [6.0, 3.99, 8.1], [10.05, 3.85, 7.52], [1.42, 4.16, 10.17], [5.15, 6.94, 5.09], [7.83, 7.73, 8.83], [8.89, 8.68, 3.12], [0.56, 1.61, 4.09], [9.87, 2.29, 9.8], [9.74, 8.73, 7.69], [3.54, 4.35, 8.41], [2.29, 0.31, 2.93], [6.42, 5.96, 0.15], [3.94, 2.9, 10.22]], "Ni": [[5.83, 1.64, 8.57], [3.73, 5.24, 3.78], [9.45, 10.07, 5.56], [1.72, 8.15, 7.22], [4.3, 10.07, 1.42], [7.74, 4.29, 6.09], [6.61, 6.18, 7.28], [9.93, 1.02, 7.63], [3.63, 8.38, 3.18], [6.12, 9.77, 9.78], [5.14, 0.32, 6.62], [1.51, 6.77, 0.75], [8.7, 3.45, 3.39], [8.78, 0.85, 3.38], [5.03, 4.66, 6.13], [3.94, 2.03, 2.48], [8.73, 10.21, 9.66], [9.69, 6.53, 2.05], [3.73, 0.71, 9.28]]}}, "density": {"method": "The volume that VASP's r²SCAN gave after the learned potential's quench.", "known_error": "Against 31 measured amorphous metals it was 3% high on average, and its root-mean-square error in a change was 9%.", "g_per_cm3": 7.65}}